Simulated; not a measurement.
{"subject": "A step of wet etching: the Ge–Si bond of GeH₂–Si on an edge of a ten-atom cage cut from silicon and capped with H, as on a (100) face, with Si elsewhere, attacked in water by water, with 3 further water molecules", "context": "The cluster is a free molecule that stands for one site of SiGe, with no lattice to hold it. The etchant is met in rinses and every aqueous bath. Clusters and etchants are crossed systematically, so this needn't be a workable etch, and one step's rate isn't a film's etch rate.", "cluster_smiles": "[SiH2]1[SiH]2[SiH2][SiH]3[SiH2][SiH]1[SiH2][SiH:2]([SiH2]2)[GeH2:1]3", "etchant_smiles": "[OH2:3]", "numbered_atoms": "1 is the centre, 2 leaves it, and 3 or an atom like it attacks. Protons on N, O, S and halogens are free to move, so the names are of the starting forms.", "total_charge": 0, "method": {"search": "A learned potential (OrbMol-v2), with a correction for the solvent that we fitted to DFT, searched at random for the complexes, intermediates and saddles, with protons passing directly or by way of the other molecules. It kept only paths on which the named etchant breaks the named bond, though a water may bind the centre too, and which leave the cluster's other bonds whole. So an attack by another of the molecules, on another bond or on a capping group may be faster. Most of that search ran on a quicker network that we taught to copy the potential, which then refined the lowest. All structures are closed shells, so no path by way of radicals, or of the solid's own electrons and holes, was searched.", "structures_and_vibrations": "B3LYP-D4 in PySCF, in a C-PCM continuum of water with SMD's radii (but at least 2 Å for metals), then converged the lowest candidates, followed each saddle downhill to both its ends by relaxations in short steps, and gave the vibrations, by differences of its forces. Its basis is def2-SVP on H to F, and def2-TZVP on heavier atoms without the main groups' f functions, with diffuse functions on N, chalcogens and halogens. Every structure, vibration and energy here is from DFT or beyond. ", "energies": "Final energies are single points by PySCF, in the def2-TZVPD basis with density fitting, in SMD's continuum of water at 25 °C, with SMD18's radii for Br and I and at least 2 Å for each metal. Elements past Kr have def2's scalar-relativistic core potentials, and there is no other relativity, no spin–orbit coupling and no counterpoise correction. The second continuum is C-PCM, with 1.2 times the van der Waals radii (1.32 Å for H, and at least 2.4 Å for metals) and no surface tensions. The values in a vacuum are on the same structures. There most ions with two or more negative charges don't bind their last electrons, which only the basis holds in.", "charges_and_bond_orders": "Charges, Wiberg's bond orders (both in intrinsic atomic orbitals) and frontier levels are ωB97M-V's in SMD. Atoms are numbered by their lines in that point's own structure, and angles are in degrees.", "free_energies": "A free energy adds to each method's energy the zero-point and thermal terms of a rigid rotor and harmonic oscillator, with Grimme's free-rotor entropy for soft modes, at 1 mol/L. Each state is the lowest arrangement that was found for it, with no symmetry number or entropy of conformers, so values are for one bond. Changes of conformer and of hydrogen bonds, the moves of protons away from an intermediate's centre or within the reactants' and products' complexes, and a metal's uptake of water are all taken to be fast.", "barriers_and_rates": "The barrier is the largest rise in free energy along the path, from the separate reactants, their complex, or any intermediate that is reached before that rise's top. B3LYP-D4, with estimated thermal terms, judges which minima off the path are so reached. But where such a minimum seemed deep enough to raise the barrier, and its way in lay within about 30 kJ/mol of that top, ωB97M-V at 25 °C settles it for all methods. Every method's barrier is along the path that is lowest by ωB97M-V, which needn't be its own lowest. Rates are Eyring's, with no tunnelling or recrossing. The continuum is that of pure water at 25 °C at every temperature, which is a rough stand-in for a hot or concentrated bath, and its own entropy is counted in the energy. Bringing molecules together costs a gas's entropy here, so a barrier from the separate reactants probably grows too fast with temperature, by roughly 15 kJ/mol in 100 K, and these rates give no reliable activation energy."}, "known_errors": "These calculations missed their check against measurements, in every method. On 31 measured rates of molecules in water, ωB97M-V's barriers are 13 kJ/mol (17%) off on average, which is over a hundredfold in rate. It orders 49 of 53 clearly different pairs of molecules' rates rightly, but its differences are about as far off as the measured ones are large. Against 19 etch rates of Si, Ge and their compounds, each taken as one site's barrier, it's 27 kJ/mol (30%) off, and orders only 16 of 21 clear pairs rightly, so it doesn't predict selectivities. Its 22 activation energies are 30 kJ/mol (51%) too low on average. No molecule tested an oxidation, fluoride's attack on Si, or any bond of Si or Ge but Si–O, and nothing tested HfO₂, ZrO₂, a low-k film or any III–V compound but AlN. For bonds of Ge, ωB97M-V rightly makes SiGe slower than Si in TMAH, but with a barrier 40 kJ/mol (46%) too high. That of Ge in H₂O₂ is 57 (83%) too high, which wrongly makes it slower than Si there, though it really etches far faster. In our own tests, three new searches in place of the one, with an earlier and less thorough way of following them up, moved 102 barriers by 4 kJ/mol (6%) on average, 13 of them by over 10, and by at most 26. Converging and vibrating the structures again in a triple-zeta basis on every atom moved 21 smaller cases' barriers by 1.2 kJ/mol (1.4%) on average, and by at most 4. The forces leave out the grid's response. Adding it, on a finer grid, moved 34 structures' free energies by 0.3 kJ/mol on average (0.4% of a typical barrier), and by at most 3.", "separate_reactants": {"about": "The zero of every level is the cluster alone at 1 mol/L, and the etchant together with its waters at 13.8 mol/L, which is pure water's 55.3 shared among such clusters, each in the continuum.", "cluster": {"centre": "Ge10", "centre's_charge": 0.1, "centre's_neighbours": [{"atoms": "Ge10–Si8", "group": "SiH(Si)(Si), which leaves", "length_ang": 2.396, "bond_order": 0.99, "charge": 0.07}, {"atoms": "Ge10–Si4", "group": "SiH(Si)(Si)", "length_ang": 2.396, "bond_order": 0.99, "charge": 0.07, "angle_from_the_leaving_atom": 109}, {"atoms": "Ge10–H25", "group": "H", "length_ang": 1.546, "bond_order": 0.97, "charge": -0.06, "angle_from_the_leaving_atom": 110}, {"atoms": "Ge10–H26", "group": "H", "length_ang": 1.546, "bond_order": 0.97, "charge": -0.06, "angle_from_the_leaving_atom": 110}], "highest_filled_eV": -9.347, "lowest_empty_eV": 0.428}, "etchant_with_its_waters": {"molecules": "4 H₂O", "highest_filled_eV": -11.552}}, "mechanism": "direct: no adduct of the new group was found to lie on the path", "lowest_path_found": [{"point": "the reactants' complex", "molecules": "GeSi₉H₁₆ + 4 H₂O", "free_energy_at_25_C_kJ_per_mol": {"ωB97M-V": 17.6, "PBE0-D3(BJ)": 15.2, "r²SCAN-D4": 17.4, "LC-ωPBE-D3(BJ)": 15.3, "ωB97M-V in C-PCM": 27.6}, "energy_without_thermal_terms_by_ωB97M-V_kJ_per_mol": -24.0, "centre": "Ge10", "centre's_charge": 0.1, "centre's_neighbours": [{"atoms": "Ge10–Si8", "group": "SiH(Si)(Si), which leaves", "length_ang": 2.395, "bond_order": 0.99, "charge": 0.07}, {"atoms": "Ge10–Si4", "group": "SiH(Si)(Si)", "length_ang": 2.396, "bond_order": 0.99, "charge": 0.07, "angle_from_the_leaving_atom": 109}, {"atoms": "Ge10–H29", "group": "H", "length_ang": 1.547, "bond_order": 0.97, "charge": -0.06, "angle_from_the_leaving_atom": 109}, {"atoms": "Ge10–H30", "group": "H", "length_ang": 1.541, "bond_order": 0.96, "charge": -0.06, "angle_from_the_leaving_atom": 110}]}, {"point": "held point 1", "what": "No lower saddle was found for this part, in which Ge10–O13 forms and Ge10–Si8 breaks. In its place this is the structure relaxed with Si8–Ge10 held apart, from which DFT falls to the bonded side when it's let go.", "force_left_on_that_bond_eV_per_ang": 0.02, "free_energy_at_25_C_kJ_per_mol": {"ωB97M-V": 172.8, "PBE0-D3(BJ)": 177.4, "r²SCAN-D4": 177.6, "LC-ωPBE-D3(BJ)": 193.9, "ωB97M-V in C-PCM": 189.8}, "energy_without_thermal_terms_by_ωB97M-V_kJ_per_mol": 129.5, "centre": "Ge10", "centre's_charge": 0.65, "centre's_neighbours": [{"atoms": "Ge10–Si8", "group": "SiH(Si)(Si), which leaves", "length_ang": 3.909, "bond_order": 0.05, "charge": -0.44}, {"atoms": "Ge10–Si4", "group": "SiH(Si)(Si)", "length_ang": 2.391, "bond_order": 0.97, "charge": 0.05, "angle_from_the_leaving_atom": 73}, {"atoms": "Ge10–O13", "group": "OH₂", "length_ang": 1.945, "bond_order": 0.55, "charge": -0.69, "hydrogen_bonds_accepted": 0, "angle_from_the_leaving_atom": 141}, {"atoms": "Ge10–H29", "group": "H", "length_ang": 1.525, "bond_order": 0.96, "charge": -0.06, "angle_from_the_leaving_atom": 59}, {"atoms": "Ge10–H30", "group": "H", "length_ang": 1.541, "bond_order": 0.96, "charge": -0.07, "angle_from_the_leaving_atom": 116}]}, {"point": "intermediate 1", "what": "an intermediate with the bond broken and a new group on the centre", "molecules": "GeSi₉H₁₈O + 3 H₂O", "free_energy_at_25_C_kJ_per_mol": {"ωB97M-V": 161.8, "PBE0-D3(BJ)": 156.7, "r²SCAN-D4": 154.7, "LC-ωPBE-D3(BJ)": 176.2, "ωB97M-V in C-PCM": 174.3}, "energy_without_thermal_terms_by_ωB97M-V_kJ_per_mol": 125.1, "centre": "Ge10", "centre's_charge": 0.66, "centre's_neighbours": [{"atoms": "Ge10–Si8", "group": "SiH(Si)(Si), which leaves", "length_ang": 4.267, "bond_order": 0, "charge": -0.35}, {"atoms": "Ge10–Si4", "group": "SiH(Si)(Si)", "length_ang": 2.397, "bond_order": 0.97, "charge": 0.04, "angle_from_the_leaving_atom": 77}, {"atoms": "Ge10–O12", "group": "OH₂", "length_ang": 1.903, "bond_order": 0.6, "charge": -0.69, "hydrogen_bonds_accepted": 0, "angle_from_the_leaving_atom": 42}, {"atoms": "Ge10–H29", "group": "H", "length_ang": 1.536, "bond_order": 0.96, "charge": -0.06, "angle_from_the_leaving_atom": 140}, {"atoms": "Ge10–H30", "group": "H", "length_ang": 1.536, "bond_order": 0.96, "charge": -0.07, "angle_from_the_leaving_atom": 93}]}, {"point": "saddle 1", "what": "Between the two ends of its descents, H33 moves from O12 to Si8.", "unstable_mode_per_cm": "742i", "that_mode_mostly_changes": ["O12–H33", "Si8–H33"], "free_energy_at_25_C_kJ_per_mol": {"ωB97M-V": 160.9, "PBE0-D3(BJ)": 155.2, "r²SCAN-D4": 147.8, "LC-ωPBE-D3(BJ)": 170.5, "ωB97M-V in C-PCM": 172.3}, "energy_without_thermal_terms_by_ωB97M-V_kJ_per_mol": 131.4, "note": "By ωB97M-V, with the thermal terms, it lies under a neighbouring minimum, and so is no barrier from that side.", "centre": "Ge10", "centre's_charge": 0.65, "centre's_neighbours": [{"atoms": "Ge10–Si8", "group": "SiH(Si)(Si), which leaves", "length_ang": 4.386, "bond_order": 0, "charge": -0.26}, {"atoms": "Ge10–Si4", "group": "SiH(Si)(Si)", "length_ang": 2.39, "bond_order": 0.98, "charge": 0.05, "angle_from_the_leaving_atom": 77}, {"atoms": "Ge10–O12", "group": "OH₂", "length_ang": 1.879, "bond_order": 0.64, "charge": -0.73, "hydrogen_bonds_accepted": 0, "angle_from_the_leaving_atom": 36}, {"atoms": "Ge10–H29", "group": "H", "length_ang": 1.538, "bond_order": 0.94, "charge": -0.08, "angle_from_the_leaving_atom": 102}, {"atoms": "Ge10–H30", "group": "H", "length_ang": 1.54, "bond_order": 0.95, "charge": -0.07, "angle_from_the_leaving_atom": 133}], "other_changing_bonds": [{"atoms": "Si8–H33", "length_ang": 1.895, "bond_order": 0.47}, {"atoms": "O12–H33", "length_ang": 1.191, "bond_order": 0.43}]}, {"point": "the products' complex", "molecules": "GeSi₉H₁₈O + 3 H₂O", "free_energy_at_25_C_kJ_per_mol": {"ωB97M-V": 46.0, "PBE0-D3(BJ)": 58.4, "r²SCAN-D4": 50.2, "LC-ωPBE-D3(BJ)": 54.0, "ωB97M-V in C-PCM": 55.9}, "energy_without_thermal_terms_by_ωB97M-V_kJ_per_mol": 5.1, "centre": "Ge10", "centre's_charge": 0.68, "centre's_neighbours": [{"atoms": "Ge10–Si8", "group": "SiH₂(Si)(Si), which leaves", "length_ang": 4.757, "bond_order": 0, "charge": 0.21}, {"atoms": "Ge10–Si4", "group": "SiH(Si)(Si)", "length_ang": 2.402, "bond_order": 0.95, "charge": 0.03}, {"atoms": "Ge10–O14", "group": "OH", "length_ang": 1.833, "bond_order": 0.74, "charge": -0.85, "hydrogen_bonds_accepted": 1}, {"atoms": "Ge10–H29", "group": "H", "length_ang": 1.539, "bond_order": 0.93, "charge": -0.1}, {"atoms": "Ge10–H30", "group": "H", "length_ang": 1.541, "bond_order": 0.95, "charge": -0.08}]}], "barrier": {"at_25_C_kJ_per_mol": {"ωB97M-V": 172.8, "PBE0-D3(BJ)": 177.4, "r²SCAN-D4": 177.6, "LC-ωPBE-D3(BJ)": 193.9, "ωB97M-V in C-PCM": 189.8}, "range_over_the_methods_kJ_per_mol": 21.1, "that_range_as_percent_of_ωB97M-V's_barrier": 12, "by_ωB97M-V_it_runs": "from the separate reactants to held point 1", "its_parts_by_ωB97M-V_kJ_per_mol": {"energy_in_a_vacuum": 183.2, "the_continuum": -53.7, "zero_point_energy": 0.3, "thermal_enthalpy": 2.2, "minus_T_times_entropy": 40.7}, "the_same_rise_by_the_structures'_B3LYP-D4_kJ_per_mol": 192.1}, "rates": [{"celsius": 25, "barrier_by_ωB97M-V_kJ_per_mol": 172.8, "log10_of_the_rate_per_second_in_pure_water": {"ωB97M-V": -17.5, "PBE0-D3(BJ)": -18.3, "r²SCAN-D4": -18.3, "LC-ωPBE-D3(BJ)": -21.2, "ωB97M-V in C-PCM": -20.5}}, {"celsius": 80, "barrier_by_ωB97M-V_kJ_per_mol": 181.3, "log10_of_the_rate_per_second_in_pure_water": {"ωB97M-V": -14.0, "PBE0-D3(BJ)": -14.6, "r²SCAN-D4": -14.7, "LC-ωPBE-D3(BJ)": -17.1, "ωB97M-V in C-PCM": -16.5}}, {"celsius": 160, "barrier_by_ωB97M-V_kJ_per_mol": 194.0, "log10_of_the_rate_per_second_in_pure_water": {"ωB97M-V": -10.4, "PBE0-D3(BJ)": -11.0, "r²SCAN-D4": -11.0, "LC-ωPBE-D3(BJ)": -13.0, "ωB97M-V in C-PCM": -12.5}}], "another_path": {"mechanism": "direct: no adduct of the new group was found to lie on the path", "points": ["the reactants' complex", {"point": "saddle 2", "what": "Between the two ends of its descents, Ge10–O11 forms, Ge10–O13 forms and Ge10–Si8 breaks.", "unstable_mode_per_cm": "67i", "that_mode_mostly_changes": ["Ge10–O11"], "free_energy_at_25_C_kJ_per_mol": {"ωB97M-V": 176.2, "PBE0-D3(BJ)": 179.8, "r²SCAN-D4": 182.8, "LC-ωPBE-D3(BJ)": 194.0, "ωB97M-V in C-PCM": 198.7}, "energy_without_thermal_terms_by_ωB97M-V_kJ_per_mol": 137.2, "centre": "Ge10", "centre's_charge": 0.64, "centre's_neighbours": [{"atoms": "Ge10–Si8", "group": "SiH(Si)(Si), which leaves", "length_ang": 3.806, "bond_order": 0.05, "charge": -0.4}, {"atoms": "Ge10–Si4", "group": "SiH(Si)(Si)", "length_ang": 2.4, "bond_order": 0.97, "charge": 0.05, "angle_from_the_leaving_atom": 80}, {"atoms": "Ge10–O11", "group": "OH₂", "length_ang": 3.372, "bond_order": 0, "charge": -0.82, "hydrogen_bonds_accepted": 0, "angle_from_the_leaving_atom": 56}, {"atoms": "Ge10–O13", "group": "OH₂", "length_ang": 1.956, "bond_order": 0.54, "charge": -0.68, "hydrogen_bonds_accepted": 0, "angle_from_the_leaving_atom": 137}, {"atoms": "Ge10–H29", "group": "H", "length_ang": 1.535, "bond_order": 0.96, "charge": -0.06, "angle_from_the_leaving_atom": 118}, {"atoms": "Ge10–H30", "group": "H", "length_ang": 1.525, "bond_order": 0.96, "charge": -0.06, "angle_from_the_leaving_atom": 52}], "other_imaginary_modes_counted_as_real_per_cm": ["57i"]}, {"point": "intermediate 2", "what": "an intermediate with the bond broken and a new group on the centre", "molecules": "GeSi₉H₂₀O₂ + 2 H₂O", "free_energy_at_25_C_kJ_per_mol": {"ωB97M-V": 166.4, "PBE0-D3(BJ)": 172.0, "r²SCAN-D4": 170.7, "LC-ωPBE-D3(BJ)": 186.1, "ωB97M-V in C-PCM": 178.7}, "energy_without_thermal_terms_by_ωB97M-V_kJ_per_mol": 120.2, "centre": "Ge10", "centre's_charge": 0.63, "centre's_neighbours": [{"atoms": "Ge10–Si8", "group": "SiH(Si)(Si), which leaves", "length_ang": 4.086, "bond_order": 0, "charge": -0.38}, {"atoms": "Ge10–Si4", "group": "SiH(Si)(Si)", "length_ang": 2.403, "bond_order": 0.97, "charge": 0.05, "angle_from_the_leaving_atom": 81}, {"atoms": "Ge10–O11", "group": "OH₂", "length_ang": 2.204, "bond_order": 0.31, "charge": -0.7, "hydrogen_bonds_accepted": 0, "angle_from_the_leaving_atom": 52}, {"atoms": "Ge10–O13", "group": "OH₂", "length_ang": 2.121, "bond_order": 0.37, "charge": -0.71, "hydrogen_bonds_accepted": 0, "angle_from_the_leaving_atom": 128}, {"atoms": "Ge10–H29", "group": "H", "length_ang": 1.531, "bond_order": 0.95, "charge": -0.07, "angle_from_the_leaving_atom": 138}, {"atoms": "Ge10–H30", "group": "H", "length_ang": 1.526, "bond_order": 0.95, "charge": -0.08, "angle_from_the_leaving_atom": 57}]}, {"point": "saddle 3", "what": "Between the two ends of its descents, Ge10–O13 breaks and H38 moves from O11 to Si8.", "unstable_mode_per_cm": "848i", "that_mode_mostly_changes": ["O11–H38", "Si8–H38"], "free_energy_at_25_C_kJ_per_mol": {"ωB97M-V": 168.0, "PBE0-D3(BJ)": 169.5, "r²SCAN-D4": 161.0, "LC-ωPBE-D3(BJ)": 182.1, "ωB97M-V in C-PCM": 174.0}, "energy_without_thermal_terms_by_ωB97M-V_kJ_per_mol": 141.2, "centre": "Ge10", "centre's_charge": 0.64, "centre's_neighbours": [{"atoms": "Ge10–Si8", "group": "SiH(Si)(Si), which leaves", "length_ang": 4.382, "bond_order": 0, "charge": -0.22}, {"atoms": "Ge10–Si4", "group": "SiH(Si)(Si)", "length_ang": 2.397, "bond_order": 0.97, "charge": 0.06, "angle_from_the_leaving_atom": 78}, {"atoms": "Ge10–O11", "group": "OH₂", "length_ang": 1.992, "bond_order": 0.48, "charge": -0.75, "hydrogen_bonds_accepted": 0, "angle_from_the_leaving_atom": 39}, {"atoms": "Ge10–O13", "group": "OH₂", "length_ang": 2.374, "bond_order": 0.22, "charge": -0.76, "hydrogen_bonds_accepted": 0, "angle_from_the_leaving_atom": 146}, {"atoms": "Ge10–H29", "group": "H", "length_ang": 1.532, "bond_order": 0.95, "charge": -0.08, "angle_from_the_leaving_atom": 133}, {"atoms": "Ge10–H30", "group": "H", "length_ang": 1.53, "bond_order": 0.95, "charge": -0.08, "angle_from_the_leaving_atom": 79}], "other_changing_bonds": [{"atoms": "Si8–H38", "length_ang": 1.865, "bond_order": 0.51}, {"atoms": "O11–H38", "length_ang": 1.225, "bond_order": 0.41}]}, "the products' complex"], "barrier_at_25_C_kJ_per_mol": {"ωB97M-V": 176.2, "PBE0-D3(BJ)": 179.8, "r²SCAN-D4": 182.8, "LC-ωPBE-D3(BJ)": 194.0, "ωB97M-V in C-PCM": 198.7}}, "net_reaction": {"about": "That bond's reaction with the neutral reagent, between separate molecules in the continuum with no explicit water, each at 1 mol/L but for water, which is pure. Against eight measured equilibria, ωB97M-V's net reactions are 28 kJ/mol (109%) too favourable for the four in which HF replaces a borate's OH, and 6 (47%) off on average for the rest.", "smiles": "O + [SiH2]1[SiH]2[SiH2][SiH]3[SiH2][SiH]1[SiH2][SiH]([SiH2]2)[GeH2]3 >> [OH][GeH2][SiH]1[SiH2][SiH]2[SiH2][SiH2][SiH2][SiH]([SiH2]2)[SiH2]1", "free_energy_at_25_C_kJ_per_mol": {"ωB97M-V": 42.4, "PBE0-D3(BJ)": 55.9, "r²SCAN-D4": 46.6, "LC-ωPBE-D3(BJ)": 52.1, "ωB97M-V in C-PCM": 48.5}, "energy_without_thermal_terms_by_ωB97M-V_kJ_per_mol": 18.7}, "other_saddles_or_held_points": {"about": "These are the structures' own B3LYP-D4 energies, with no thermal terms, above the reactants' complex. None is on the paths above.", "list": [{"between": ["intermediate 1", "an intermediate with the bond broken and a new group on the centre"], "is_a_saddle": true, "energy_kJ_per_mol": 151.1, "changing_bonds_ang": ["O–H 1.20", "O–H 1.22"]}, {"between": ["the reactants' complex", "an intermediate with the bond broken and a new group on the centre"], "is_a_saddle": false, "energy_kJ_per_mol": 174.5, "changing_bonds_ang": ["Si–Ge 4.31"]}]}, "starts_in_the_search": 8589, "doubts": ["Some of these results are doubtful; see the notes after them."], "series": ["MH₂–M′ in a ten-atom cage, as on a (100) face, in which what changes is the elements", "GeH₂–Si on an edge of a ten-atom cage cut from silicon and capped with H, as on a (100) face, with Si elsewhere with each etchant"], "structures_ang": {"the separate cluster": ["Si -1.157 -1.137 -2.160", "Si 0.671 -2.024 -0.984", "Si 0.040 -2.414 1.244", "Si -0.646 -0.408 2.247", "Si -2.456 0.486 1.051", "Si -1.829 0.885 -1.177", "Si -0.043 2.409 -1.254", "Si 1.802 1.543 -0.092", "Si 2.450 -0.494 -1.059", "Ge 1.169 1.155 2.187", "H -0.777 -0.907 -3.582", "H -2.287 -2.108 -2.142", "H 1.094 -3.309 -1.613", "H 1.189 -2.989 1.999", "H -1.069 -3.408 1.279", "H -1.052 -0.662 3.660", "H -2.900 1.759 1.685", "H -3.605 -0.462 1.080", "H -2.992 1.444 -1.928", "H 0.325 2.670 -2.674", "H -0.459 3.704 -0.647", "H 2.934 2.512 -0.148", "H 3.623 -1.048 -0.326", "H 2.860 -0.278 -2.475", "H 0.742 2.484 2.850", "H 2.373 0.596 2.980"], "the reactants' complex": ["Si -0.621 2.493 3.183", "Si -2.018 0.615 3.373", "Si -0.694 -1.323 3.477", "Si 0.611 -1.507 1.536", "Si 1.986 0.385 1.361", "Si 0.669 2.325 1.229", "Si -0.771 2.239 -0.624", "Si -2.178 0.369 -0.462", "Si -3.443 0.527 1.508", "Ge -0.853 -1.624 -0.356", "O 3.059 -1.897 -2.196", "O 1.179 -2.652 -4.067", "O 2.540 0.721 -2.835", "O 0.276 -0.046 -4.200", "H -1.447 3.732 3.140", "H 0.271 2.581 4.373", "H -2.835 0.724 4.616", "H -1.568 -2.522 3.616", "H 0.183 -1.258 4.680", "H 1.451 -2.738 1.605", "H 2.858 0.278 0.159", "H 2.871 0.477 2.557", "H 1.557 3.520 1.112", "H 0.024 2.173 -1.881", "H -1.588 3.484 -0.667", "H -3.085 0.314 -1.645", "H -4.291 1.751 1.475", "H -4.349 -0.650 1.622", "H -1.783 -2.852 -0.210", "H -0.043 -1.801 -1.655", "H 2.756 -2.078 -1.293", "H 2.915 -0.925 -2.323", "H 0.520 -3.224 -3.645", "H 1.853 -2.481 -3.362", "H 1.683 0.552 -3.300", "H 2.312 1.289 -2.083", "H 0.501 -1.010 -4.179", "H -0.509 0.039 -3.638"], "held point 1": ["Si 3.674 1.692 -0.120", "Si 2.903 -0.187 1.053", "Si 1.428 -1.370 -0.338", "Si -0.155 -0.068 -1.493", "Si 0.433 2.156 -1.997", "Si 1.877 3.163 -0.451", "Si 0.657 3.491 1.526", "Si -0.285 1.432 2.170", "Si 1.732 0.508 2.964", "Ge -2.414 -0.131 -0.712", "O -1.364 -1.946 2.413", "O -2.242 -3.548 0.384", "O -3.114 -1.841 -1.319", "O -2.546 -2.535 -3.761", "H 4.284 1.305 -1.426", "H 4.742 2.367 0.673", "H 4.059 -1.096 1.330", "H 0.725 -2.444 0.413", "H 2.210 -2.047 -1.416", "H -0.329 -0.728 -2.828", "H -0.828 2.941 -2.130", "H 1.063 2.122 -3.350", "H 2.380 4.429 -1.068", "H -0.388 4.504 1.170", "H 1.555 4.209 2.491", "H -0.858 1.893 3.505", "H 1.504 -0.737 3.769", "H 2.679 1.323 3.796", "H -2.831 -0.279 0.747", "H -3.341 0.838 -1.469", "H -1.130 -1.034 2.133", "H -3.229 -2.261 -4.394", "H -2.943 -4.097 0.768", "H -1.910 -2.983 1.131", "H -2.800 -2.586 -0.684", "H -2.896 -2.108 -2.274", "H -1.743 -2.063 -4.039", "H -0.558 -2.283 2.835"], "intermediate 1": ["Si -3.254 1.294 1.743", "Si -2.647 2.450 -0.206", "Si -2.971 0.987 -2.009", "Si -2.033 -1.157 -1.745", "Si -1.781 -1.979 0.451", "Si -1.651 -0.368 2.155", "Si 0.476 0.621 2.249", "Si 1.065 1.372 0.102", "Si -0.419 3.184 -0.092", "Ge -0.006 -1.345 -3.010", "O 4.612 0.509 0.162", "O 1.493 -1.017 -1.885", "O 3.743 -1.764 1.446", "O 2.258 -2.970 -0.444", "H -4.615 0.702 1.595", "H -3.303 2.233 2.900", "H -3.587 3.594 -0.412", "H -2.433 1.566 -3.273", "H -4.435 0.783 -2.208", "H -2.930 -2.111 -2.464", "H -2.980 -2.833 0.697", "H -0.597 -2.883 0.484", "H -1.996 -1.078 3.425", "H 0.426 1.630 3.355", "H 1.409 -0.442 2.742", "H 2.334 2.143 0.437", "H -0.368 4.194 1.013", "H -0.179 3.967 -1.345", "H 0.336 -2.761 -3.496", "H 0.214 -0.291 -4.106", "H 3.864 1.134 0.193", "H 5.333 0.967 0.624", "H 1.341 -0.190 -1.231", "H 1.783 -1.822 -1.297", "H 3.143 -1.460 2.145", "H 4.072 -0.934 1.020", "H 2.797 -2.559 0.289", "H 1.487 -3.365 -0.007"], "saddle 1": ["Si 2.804 -0.904 -2.962", "Si 2.148 -2.128 -1.072", "Si 2.603 -0.840 0.836", "Si 1.979 1.427 0.723", "Si 1.832 2.423 -1.407", "Si 1.391 0.955 -3.186", "Si -0.855 0.272 -3.226", "Si -1.457 -0.746 -1.194", "Si -0.125 -2.684 -1.243", "Ge 0.006 1.892 1.991", "O -3.739 1.408 2.170", "O -1.469 1.522 0.887", "O -3.092 -0.545 3.921", "O -1.155 -1.679 2.344", "H 4.225 -0.468 -2.840", "H 2.703 -1.764 -4.175", "H 2.992 -3.358 -0.965", "H 1.962 -1.434 2.044", "H 4.075 -0.854 1.072", "H 3.007 2.192 1.491", "H 0.808 3.503 -1.345", "H 3.148 3.080 -1.655", "H 1.745 1.692 -4.437", "H -1.021 -0.587 -4.439", "H -1.673 1.497 -3.482", "H -2.833 -1.291 -1.498", "H -0.440 -3.615 -0.119", "H -0.275 -3.491 -2.493", "H -0.214 1.040 3.253", "H -0.189 3.387 2.300", "H -3.920 2.226 2.659", "H -3.580 0.713 2.864", "H -1.420 0.578 0.162", "H -2.357 1.496 1.380", "H -2.392 -0.999 3.388", "H -3.778 -1.215 4.063", "H -1.176 -1.196 1.496", "H -0.268 -1.503 2.695"], "the products' complex": ["Si 1.433 -2.499 2.528", "Si -0.607 -3.215 1.617", "Si -0.470 -3.186 -0.725", "Si 0.032 -1.039 -1.536", "Si 2.006 -0.270 -0.530", "Si 1.883 -0.309 1.814", "Si 0.236 1.172 2.619", "Si -1.623 0.043 3.514", "Si -2.382 -1.819 2.297", "Ge -1.808 0.472 -1.220", "O 2.107 3.030 -3.214", "O -0.014 1.763 -4.416", "O 0.504 3.583 -1.042", "O -1.466 2.020 -2.141", "H 2.526 -3.410 2.089", "H 1.368 -2.544 4.016", "H -0.892 -4.609 2.066", "H -1.758 -3.658 -1.307", "H 0.603 -4.118 -1.176", "H 0.239 -1.128 -3.010", "H 3.117 -1.168 -0.960", "H 2.330 1.104 -0.997", "H 3.207 0.121 2.353", "H 0.832 1.988 3.715", "H -0.177 2.110 1.542", "H -2.741 1.001 3.741", "H -3.312 -2.595 3.164", "H -3.148 -1.386 1.096", "H -2.063 0.876 0.243", "H -3.107 -0.037 -1.874", "H -0.796 2.580 -1.672", "H 2.752 2.348 -2.975", "H -0.628 1.836 -3.638", "H 1.171 3.405 -1.752", "H 1.401 2.549 -3.716", "H 0.861 3.160 -0.246", "H -0.419 2.299 -5.114", "H -1.196 -0.473 4.846"], "saddle 2": ["Si 3.541 1.258 0.116", "Si 2.438 -0.695 0.806", "Si 1.354 -1.398 -1.146", "Si -0.433 0.055 -1.593", "Si 0.213 2.320 -1.564", "Si 1.931 2.951 -0.081", "Si 1.031 3.256 2.064", "Si -0.560 1.540 2.259", "Si 0.917 -0.281 2.557", "Ge -2.313 -0.674 -0.292", "O -3.282 2.465 0.467", "O -0.923 -3.833 1.017", "O -2.402 -2.580 -0.720", "O -1.862 -3.326 -3.150", "H 4.269 1.007 -1.162", "H 4.555 1.689 1.120", "H 3.442 -1.735 1.187", "H 0.848 -2.795 -1.065", "H 2.290 -1.329 -2.304", "H -0.928 -0.229 -2.976", "H -0.986 3.184 -1.384", "H 0.691 2.550 -2.962", "H 2.560 4.171 -0.675", "H 0.386 4.608 2.081", "H 2.190 3.377 3.009", "H -0.920 1.678 3.733", "H 0.156 -1.571 2.689", "H 1.769 -0.251 3.791", "H -3.696 -0.242 -0.797", "H -2.258 -0.859 1.221", "H -2.950 2.873 -0.348", "H -1.240 -2.713 -3.575", "H -0.126 -4.198 0.598", "H -0.588 -3.148 1.622", "H -2.197 -2.862 -1.674", "H -1.814 -3.118 -0.089", "H -2.647 -3.319 -3.721", "H -2.458 2.173 0.938"], "intermediate 2": ["Si 3.495 1.215 0.101", "Si 2.338 -0.695 0.821", "Si 1.210 -1.368 -1.118", "Si -0.535 0.117 -1.617", "Si 0.185 2.364 -1.578", "Si 1.927 2.945 -0.100", "Si 1.112 3.319 2.070", "Si -0.486 1.653 2.491", "Si 0.930 -0.232 2.653", "Ge -2.521 -0.428 -0.378", "O -2.935 1.600 0.382", "O -0.966 -3.656 1.128", "O -2.425 -2.501 -0.814", "O -1.655 -3.253 -3.273", "H 4.203 0.929 -1.180", "H 4.530 1.632 1.091", "H 3.316 -1.770 1.173", "H 0.701 -2.762 -1.042", "H 2.161 -1.310 -2.267", "H -0.966 -0.157 -3.023", "H -0.992 3.251 -1.352", "H 0.652 2.626 -2.972", "H 2.584 4.148 -0.698", "H 0.487 4.680 2.075", "H 2.321 3.456 2.947", "H -0.693 1.846 3.984", "H 0.125 -1.489 2.832", "H 1.864 -0.249 3.827", "H -3.870 -0.341 -1.095", "H -2.523 -0.820 1.097", "H -2.867 2.328 -0.259", "H -1.320 -2.493 -3.775", "H -0.155 -4.052 0.770", "H -0.649 -2.943 1.708", "H -2.137 -2.784 -1.726", "H -1.851 -2.974 -0.150", "H -2.396 -3.590 -3.803", "H -2.199 1.758 1.073"], "saddle 3": ["Si 3.644 1.251 0.071", "Si 2.645 -0.461 1.323", "Si 1.182 -1.594 -0.114", "Si -0.372 -0.231 -1.240", "Si 0.287 1.999 -1.654", "Si 2.029 2.895 -0.351", "Si 1.216 3.688 1.703", "Si -0.094 2.000 2.685", "Si 1.528 0.376 3.213", "Ge -2.492 -0.351 -0.129", "O -2.516 1.369 0.875", "O -1.508 -4.678 -0.101", "O -2.821 -2.478 -1.129", "O -2.588 -2.536 -3.878", "H 4.199 0.698 -1.198", "H 4.779 1.853 0.827", "H 3.689 -1.448 1.736", "H 0.431 -2.634 0.645", "H 1.984 -2.307 -1.150", "H -0.591 -0.844 -2.581", "H -0.919 2.869 -1.541", "H 0.711 2.039 -3.084", "H 2.641 3.993 -1.160", "H 0.401 4.908 1.413", "H 2.393 4.167 2.493", "H -0.425 2.561 4.050", "H 0.920 -0.808 3.895", "H 2.592 0.867 4.144", "H -3.770 -0.044 -0.917", "H -2.640 -1.181 1.147", "H -2.584 2.152 0.301", "H -3.423 -2.349 -4.334", "H -0.640 -4.430 0.256", "H -1.309 -5.339 -0.783", "H -2.299 -3.241 -0.783", "H -2.730 -2.505 -2.112", "H -2.002 -1.805 -4.133", "H -1.547 1.580 1.594"]}, "notes_on_the_results": {"doubts": ["The highest point of the climb is held point 1, and no saddle, so the barrier is only a rough one."]}, "run_times": ["search by a learned potential (OrbMol-v2) plus a model of solvation (38 atoms): 819 s on 32 vCPUs (AMD EPYC).", "convergence of saddles, with the descents to their ends, by B3LYP-D4 in C-PCM water, in PySCF, 6 runs (38 atoms): 1,367 to 3,976 s each on 16 vCPUs (AMD EPYC, Intel Xeon).", "relaxation of the lowest candidates by B3LYP-D4 in C-PCM water, in PySCF, 7 runs (26 to 38 atoms): 74 to 1,640 s each on 16 vCPUs (AMD EPYC, Intel Xeon).", "vibrations by B3LYP-D4 in C-PCM water, in PySCF, 18 runs (26 to 38 atoms): 820 to 2,269 s each on 32 vCPUs (AMD EPYC, Intel Xeon).", "def2-TZVPD single points in PySCF, in four functionals in SMD water, and in ωB97M-V also in C-PCM and a vacuum, 9 runs (38 atoms): 677 to 1,432 s each on 16 vCPUs (AMD EPYC, Intel Xeon).", "search by a learned potential (OrbMol-v2) plus a model of solvation, 3 runs (12 to 29 atoms): 41 to 594 s each on 16 vCPUs (AMD EPYC, Intel Xeon).", "relaxation of the lowest candidates by B3LYP-D4 in C-PCM water, in PySCF, 2 runs (3 to 12 atoms): 17 to 133 s each on 4 vCPUs (AMD EPYC).", "vibrations by B3LYP-D4 in C-PCM water, in PySCF, 2 runs (3 to 12 atoms): 7 to 235 s each on 4 vCPUs (AMD EPYC, Intel Xeon).", "search by a learned potential (OrbMol-v2) plus a model of solvation (3 atoms): 10 s on 4 vCPUs (AMD EPYC).", "def2-TZVPD single points in PySCF, in four functionals in SMD water, and in ωB97M-V also in C-PCM and a vacuum, 2 runs (26 to 29 atoms): 373 to 629 s each on 8 vCPUs (AMD EPYC).", "def2-TZVPD single points in PySCF, in four functionals in SMD water, and in ωB97M-V also in C-PCM and a vacuum, 2 runs (3 to 12 atoms): 18 to 81 s each on 4 vCPUs (AMD EPYC)."]}